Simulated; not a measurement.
{"series": "Permittivity and gap: a (110) superlattice of rock-salt MgO and BeO, stress-free", "what_changes": "the number of planes of each", "about": "These values are gathered from the members' own records, and the series may have further members that aren't given here. A pair of members is compared in the methods that have both. The methods disagree on it if two put it in opposite orders, each by more than any stated margin, and it's otherwise too close to tell if one is within that margin. Signs are counted likewise. A percentage is null where the mean size is within the margin. Agreement between methods doesn't show that they're right.", "quantities": [{"quantity": "1000 over the mean static permittivity", "methods_and_checks": [{"for": ["MgO alone"], "about": "DFT in VASP at 0 K, in small ordered cells, from structures that the learned potential PET-MAD proposed. Each functional has its own relaxations. Of the checks against measurements that bear on such cells, r²SCAN+rVV10 passed 2 and missed none, as the members' records say. Measured films of about Mg₁₃Be₃O₁₆ have a permittivity of 18 (Lee and others), nearly twice MgO's, which this method misses: r²SCAN+rVV10 gives about 9.6, against MgO's 9.5."}, {"for": ["7 and 1", "5 and 1", "3 and 1", "2 and 1", "4 and 2", "1 and 1", "2 and 2"], "about": "DFT in VASP at 0 K, in small ordered cells, from structures that the learned potential PET-MAD proposed. Each functional has its own relaxations. Of the checks against measurements that bear on such cells, r²SCAN+rVV10 passed 2 and missed none, as the members' records say. None was of a superlattice. Measured films of about Mg₁₃Be₃O₁₆ have a permittivity of 18 (Lee and others), nearly twice MgO's, which this method misses: r²SCAN+rVV10 gives about 9.6, against MgO's 9.5."}], "members": [{"member": "MgO alone", "r²SCAN+rVV10": 105.7, "PBEsol": 99.1, "LDA": 106.3}, {"member": "7 and 1", "note": "By formal charges, its ions' shifts give a polarisation in µC/cm² of 26.1 in r²SCAN+rVV10, 25.8 in PBEsol and 25.7 in the LDA.", "r²SCAN+rVV10": 107.3, "PBEsol": 100.7, "LDA": 107.1}, {"member": "5 and 1", "note": "By formal charges, its ions' shifts give a polarisation in µC/cm² of 35.2 in r²SCAN+rVV10, 34.7 in PBEsol and 34.6 in the LDA.", "r²SCAN+rVV10": 107.9, "PBEsol": 101.6, "LDA": 107.7}, {"member": "3 and 1", "note": "By formal charges, its ions' shifts give a polarisation in µC/cm² of 54.4 in r²SCAN+rVV10, 53.7 in PBEsol and 53.3 in the LDA.", "r²SCAN+rVV10": 111.0, "PBEsol": 104.8, "LDA": 110.5}, {"member": "2 and 1", "r²SCAN+rVV10": 112.8, "PBEsol": 106.3, "LDA": 111.0}, {"member": "4 and 2", "note": "By formal charges, its ions' shifts give a polarisation in µC/cm² of 47.8 in r²SCAN+rVV10, 47.4 in PBEsol and 47.1 in the LDA.", "r²SCAN+rVV10": 105.3, "PBEsol": 93.6, "LDA": 91.0}, {"member": "1 and 1", "note": "By formal charges, its ions' shifts give a polarisation in µC/cm² of 57.5 in r²SCAN+rVV10, 56.8 in PBEsol and 57.3 in the LDA. Its own record lists a doubt.", "r²SCAN+rVV10": 131.2, "PBEsol": 125.7, "LDA": 130.0}, {"member": "2 and 2", "note": "By formal charges, its ions' shifts give a polarisation in µC/cm² of 91.1 in r²SCAN+rVV10, 89.5 in PBEsol and 90.3 in the LDA. Its own record lists a doubt.", "r²SCAN+rVV10": 113.0, "PBEsol": 106.6, "LDA": 110.8}], "agreement": {"margin": 0.9, "all methods": {"on_each_member's_sign": {"agree": 8, "disagree": 0}, "on_each_pair's_order": {"agree": 22, "disagree": 0, "too_close_to_tell": 6}}, "PBEsol against r²SCAN+rVV10": {"on_each_member's_sign": {"agree": 8, "disagree": 0}, "on_each_pair's_order": {"agree": 25, "disagree": 0, "too_close_to_tell": 3}, "mean_difference": -6.98, "mean_absolute_difference_as_percent_of_the_mean_size": 6.2, "mean_absolute_difference_in_changes_between_members_as_percent_of_their_mean_size": 19.5}, "LDA against r²SCAN+rVV10": {"on_each_member's_sign": {"agree": 8, "disagree": 0}, "on_each_pair's_order": {"agree": 22, "disagree": 0, "too_close_to_tell": 6}, "mean_difference": -2.47, "mean_absolute_difference_as_percent_of_the_mean_size": 2.3, "mean_absolute_difference_in_changes_between_members_as_percent_of_their_mean_size": 50.5}}}, {"quantity": "the gap, in eV", "methods_and_checks": [{"for": ["MgO alone"], "about": "DFT in VASP at 0 K, in small ordered cells, from structures that the learned potential PET-MAD proposed. Each functional has its own relaxations, but for the hybrids and any G₀W₀, which are on the r²SCAN+rVV10 structures. Of the checks against measurements that bear on such cells, HSE06 passed 1 and missed none, as the members' records say."}, {"for": ["7 and 1", "5 and 1", "3 and 1", "2 and 1", "4 and 2", "1 and 1", "2 and 2"], "about": "DFT in VASP at 0 K, in small ordered cells, from structures that the learned potential PET-MAD proposed. Each functional has its own relaxations, but for the hybrids and any G₀W₀, which are on the r²SCAN+rVV10 structures. Of the checks against measurements that bear on such cells, HSE06 passed 1 and missed none, as the members' records say. None was of a superlattice."}], "members": [{"member": "MgO alone", "r²SCAN+rVV10": 5.75, "PBEsol": 4.65, "LDA": 5.04, "HSE06": 6.66, "dielectric-dependent hybrid": 8.11, "G₀W₀": 7.8}, {"member": "7 and 1", "r²SCAN+rVV10": 5.67, "PBEsol": 4.61, "LDA": 4.97, "HSE06": 6.62, "dielectric-dependent hybrid": 8.05}, {"member": "5 and 1", "r²SCAN+rVV10": 5.67, "PBEsol": 4.61, "LDA": 4.96, "HSE06": 6.62, "dielectric-dependent hybrid": 8.06}, {"member": "3 and 1", "r²SCAN+rVV10": 5.66, "PBEsol": 4.63, "LDA": 4.98, "HSE06": 6.63, "dielectric-dependent hybrid": 8.07}, {"member": "2 and 1", "r²SCAN+rVV10": 5.5, "PBEsol": 4.48, "LDA": 4.8, "HSE06": 6.48, "dielectric-dependent hybrid": 7.94}, {"member": "4 and 2", "r²SCAN+rVV10": 5.74, "PBEsol": 4.71, "LDA": 5.03, "HSE06": 6.71, "dielectric-dependent hybrid": 8.17}, {"member": "1 and 1", "note": "Its own record lists a doubt.", "r²SCAN+rVV10": 5.63, "PBEsol": 4.7, "LDA": 4.96, "HSE06": 6.69, "dielectric-dependent hybrid": 8.21}, {"member": "2 and 2", "note": "Its own record lists a doubt.", "r²SCAN+rVV10": 5.52, "PBEsol": 4.55, "LDA": 4.87, "HSE06": 6.56, "dielectric-dependent hybrid": 8.03}], "agreement": {"margin": 0.02, "all methods": {"on_each_member's_sign": {"agree": 8, "disagree": 0}, "on_each_pair's_order": {"agree": 16, "disagree": 5, "too_close_to_tell": 7}}, "PBEsol against r²SCAN+rVV10": {"on_each_member's_sign": {"agree": 8, "disagree": 0}, "on_each_pair's_order": {"agree": 17, "disagree": 4, "too_close_to_tell": 7}, "mean_difference": -1.02, "mean_absolute_difference_as_percent_of_the_mean_size": 18.2, "mean_absolute_difference_in_changes_between_members_as_percent_of_their_mean_size": 59.1}, "LDA against r²SCAN+rVV10": {"on_each_member's_sign": {"agree": 8, "disagree": 0}, "on_each_pair's_order": {"agree": 20, "disagree": 0, "too_close_to_tell": 8}, "mean_difference": -0.691, "mean_absolute_difference_as_percent_of_the_mean_size": 12.3, "mean_absolute_difference_in_changes_between_members_as_percent_of_their_mean_size": 23.8}, "HSE06 against r²SCAN+rVV10": {"on_each_member's_sign": {"agree": 8, "disagree": 0}, "on_each_pair's_order": {"agree": 18, "disagree": 4, "too_close_to_tell": 6}, "mean_difference": 0.979, "mean_absolute_difference_as_percent_of_the_mean_size": 17.3, "mean_absolute_difference_in_changes_between_members_as_percent_of_their_mean_size": 53.4}, "dielectric-dependent hybrid against r²SCAN+rVV10": {"on_each_member's_sign": {"agree": 8, "disagree": 0}, "on_each_pair's_order": {"agree": 17, "disagree": 5, "too_close_to_tell": 6}, "mean_difference": 2.44, "mean_absolute_difference_as_percent_of_the_mean_size": 43.2, "mean_absolute_difference_in_changes_between_members_as_percent_of_their_mean_size": 79.2}}}, {"quantity": "1000 over the static permittivity normal to the layers", "methods_and_checks": ["DFT in VASP at 0 K, in small ordered cells, from structures that the learned potential PET-MAD proposed. Each functional has its own relaxations. Of the checks against measurements that bear on such cells, r²SCAN+rVV10 passed 2 and missed none, as the members' records say. None was of a superlattice. Measured films of about Mg₁₃Be₃O₁₆ have a permittivity of 18 (Lee and others), nearly twice MgO's, which this method misses: r²SCAN+rVV10 gives about 9.6, against MgO's 9.5."], "members": [{"member": "7 and 1", "note": "By formal charges, its ions' shifts give a polarisation in µC/cm² of 26.1 in r²SCAN+rVV10, 25.8 in PBEsol and 25.7 in the LDA.", "r²SCAN+rVV10": 112.3, "PBEsol": 105.9, "LDA": 112.5}, {"member": "5 and 1", "note": "By formal charges, its ions' shifts give a polarisation in µC/cm² of 35.2 in r²SCAN+rVV10, 34.7 in PBEsol and 34.6 in the LDA.", "r²SCAN+rVV10": 115.2, "PBEsol": 109.0, "LDA": 115.4}, {"member": "3 and 1", "note": "By formal charges, its ions' shifts give a polarisation in µC/cm² of 54.4 in r²SCAN+rVV10, 53.7 in PBEsol and 53.3 in the LDA.", "r²SCAN+rVV10": 123.7, "PBEsol": 117.9, "LDA": 124.1}, {"member": "2 and 1", "r²SCAN+rVV10": 133.6, "PBEsol": 127.7, "LDA": 131.7}, {"member": "4 and 2", "note": "By formal charges, its ions' shifts give a polarisation in µC/cm² of 47.8 in r²SCAN+rVV10, 47.4 in PBEsol and 47.1 in the LDA.", "r²SCAN+rVV10": 126.6, "PBEsol": 115.2, "LDA": 112.4}, {"member": "1 and 1", "note": "By formal charges, its ions' shifts give a polarisation in µC/cm² of 57.5 in r²SCAN+rVV10, 56.8 in PBEsol and 57.3 in the LDA. Its own record lists a doubt.", "r²SCAN+rVV10": 130.4, "PBEsol": 123.6, "LDA": 129.3}, {"member": "2 and 2", "note": "By formal charges, its ions' shifts give a polarisation in µC/cm² of 91.1 in r²SCAN+rVV10, 89.5 in PBEsol and 90.3 in the LDA. Its own record lists a doubt.", "r²SCAN+rVV10": 135.4, "PBEsol": 129.3, "LDA": 135.4}], "agreement": {"margin": 0.9, "all methods": {"on_each_member's_sign": {"agree": 7, "disagree": 0}, "on_each_pair's_order": {"agree": 18, "disagree": 2, "too_close_to_tell": 1}}, "PBEsol against r²SCAN+rVV10": {"on_each_member's_sign": {"agree": 7, "disagree": 0}, "on_each_pair's_order": {"agree": 20, "disagree": 1}, "mean_difference": -6.94, "mean_absolute_difference_as_percent_of_the_mean_size": 5.5, "mean_absolute_difference_in_changes_between_members_as_percent_of_their_mean_size": 16.8}, "LDA against r²SCAN+rVV10": {"on_each_member's_sign": {"agree": 7, "disagree": 0}, "on_each_pair's_order": {"agree": 18, "disagree": 2, "too_close_to_tell": 1}, "mean_difference": -2.34, "mean_absolute_difference_as_percent_of_the_mean_size": 2.1, "mean_absolute_difference_in_changes_between_members_as_percent_of_their_mean_size": 43.7}}}, {"quantity": "the permittivity between fields of ±1 MV/cm normal to the layers", "methods_and_checks": ["DFT in VASP at 0 K, in small ordered cells, from structures that the learned potential PET-MAD proposed. Each functional has its own relaxations. For such cells it has no check against measurements."], "members": [{"member": "7 and 1", "r²SCAN+rVV10": 8.9, "PBEsol": 9.45, "LDA": 8.9}, {"member": "5 and 1", "r²SCAN+rVV10": 8.69, "PBEsol": 9.18, "LDA": 8.67}, {"member": "3 and 1", "r²SCAN+rVV10": 8.09, "PBEsol": 8.49, "LDA": 8.05}, {"member": "2 and 1", "r²SCAN+rVV10": 7.48, "PBEsol": 7.84, "LDA": 7.6}, {"member": "4 and 2", "r²SCAN+rVV10": 7.9, "PBEsol": 8.68, "LDA": 8.89}, {"member": "1 and 1", "note": "Its own record lists a doubt.", "r²SCAN+rVV10": 7.66, "PBEsol": 8.09, "LDA": 7.73}, {"member": "2 and 2", "note": "Its own record lists a doubt.", "r²SCAN+rVV10": 7.4, "PBEsol": 7.73, "LDA": 7.39}], "agreement": {"margin": 0.3, "all methods": {"on_each_member's_sign": {"agree": 7, "disagree": 0}, "on_each_pair's_order": {"agree": 13, "disagree": 0, "too_close_to_tell": 8}}, "PBEsol against r²SCAN+rVV10": {"on_each_member's_sign": {"agree": 7, "disagree": 0}, "on_each_pair's_order": {"agree": 15, "disagree": 0, "too_close_to_tell": 6}, "mean_difference": 0.477, "mean_absolute_difference_as_percent_of_the_mean_size": 6.0, "mean_absolute_difference_in_changes_between_members_as_percent_of_their_mean_size": 24.8}, "LDA against r²SCAN+rVV10": {"on_each_member's_sign": {"agree": 7, "disagree": 0}, "on_each_pair's_order": {"agree": 13, "disagree": 0, "too_close_to_tell": 8}, "mean_difference": 0.159, "mean_absolute_difference_as_percent_of_the_mean_size": 2.2, "mean_absolute_difference_in_changes_between_members_as_percent_of_their_mean_size": 46.9}}}]}